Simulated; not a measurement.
{"formula": "Mg2Ni3Cu", "space_group": "R-3m", "property": "Bader charges", "method": {"name": "r²SCAN, with Bader's analysis of the density", "program": "our DFT code", "known_error": "In our tests on over 100 crystals, our DFT code's and VASP's mean charges of an element differed by 0.01 e in the median, and by about 0.3 e at most, in perchlorates, where our DFT code's match a calculation with all the electrons."}, "notes": ["A Bader charge is not an oxidation state: in a salt it's usually smaller, and in an alloy it also counts how the atoms share the space.", "Our own script averages the atoms' charges, and gives any maximum of the density on a bond between two like atoms of a non-metal or metalloid to those atoms.", "Electrons between the atoms, as in an electride, count as an atom's unless the density has a maximum there."], "values": {"mean_charges_e": {"Mg": 1.59, "Ni": -0.84, "Cu": -0.66}, "mean_basin_volumes_Å3": {"Mg": 5.7, "Ni": 16.9, "Cu": 16.2}}, "structure": {"cell": {"a": 4.803, "c": 11.794}, "sites": [["Mg", "6c", 0, 0, 0.3763], ["Ni", "9d", 0.5, 0, 0.5], ["Cu", "3a", 0, 0, 0]], "relaxed_in": "r²SCAN", "starting_structure": "a calculated one from the Alexandria database"}, "ground_state": {"method": "r²SCAN", "program": "our DFT code", "energy_above_hull_meV_per_atom": 19, "magnetic_order": "none"}, "run_times": {"this_property": ["Our DFT code, r²SCAN single point with Bader charges (6 atoms, 10×10×10 k-mesh): 21 s on 4 vCPUs (AMD EPYC)."]}}